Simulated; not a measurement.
{"property": "binding energies and charge levels of a defect pair", "host": "polar orthorhombic HfO₂", "formula": "HfO2", "space_group": "Pca2_1", "defect": "La on a site of Hf next to Mg on a site of Hf", "symbol": "La_Hf–Mg_Hf", "method": "The defects' values and the gaps are calculated by DFT, and not measured. The main ones are the hybrid HSE06's, with PBE0's and r²SCAN's beside them where those were obtained. The program is the DFT code, a plane-wave PAW code, at 420 eV, with one mean-value k-point in each supercell. In every functional the cell is held at r²SCAN's lattice, and the host's sites and the distances between them are r²SCAN's. At each charge r²SCAN relaxed many starts in the small cell (sites, bonds made or broken, spins and random moves), and the best of those in the main cell. HSE06 then relaxed the best few at the charges that might be stable, with further starts where a carrier might settle on one atom. PBE0, whose gap is wider, relaxed HSE06's lowest states again. Charged cells have Kumagai and Oba's correction (Phys. Rev. B 89, 195205), by our own code, with the static permittivity. Band edges are the perfect crystal's in the same functional, a hybrid's from a coarse mesh plus r²SCAN's change to a fine one, and they aren't shifted to the measured gap. As a check of the size, r²SCAN's lowest structures were relaxed again in the large cell. There is no spin–orbit coupling, dispersion term or vibrational energy. Each run's spin is collinear and fixed. Open shells with no net spin were tried only on dangling bonds in a covalent crystal, or where some moments had turned over by themselves. Holes on separate anions were mostly tried only with parallel spins, so their net spin is undecided.", "known_error": "Against 60 measured levels of pairs, most of them in Si and none a deep one in an oxide, this method's HSE06 missed by 0.09 eV on average and by at most 0.42, so close levels or spins may be in the wrong order, and 14 of the 60 came out metastable or at or beyond a band's edge. Against 18 measured binding energies HSE06 missed by 0.21 eV on average and by at most 0.74, nearly always binding too strongly. Other functionals' values weren't checked against measurements. Levels in wide-gap oxides and nitrides are probably less sure, since they move with the share of exact exchange. The large cell moved about 95% of r²SCAN's levels and bindings by 0.09 eV or less, though it tends to move a layered host's further. Searching 61 defects again, with three times the random moves, found a lower state in HSE06 for 5 of them, by 0.2 to 0.5 eV, and at 7 of 183 stable charges.", "definitions": "The two parts are nearest neighbours of their kinds of site, and an interstitial lies beside its partner or on an atom beside it. A binding energy is the separate parts' energy less the pair's, so it's positive where they attract. At a fixed charge the parts share it in the cheapest way that their counted states allow, which may leave a hole (h⁺) or an electron (e⁻) to the crystal. At a given Fermi level each has its own stable charge, and electrons come and go at that level. A neutral defect is the lowest of its neutral state and its charged ones with their carriers given to the crystal, at the band's edge or self-trapped. Each charge has the lowest sites, shape and spin that were found for it, so a level may join states on unlike sites. Levels are thermodynamic. Stable charges, structures and unlabelled values are HSE06's. A level at or just beyond an edge is of a localised state, and may lie inside the real gap, above all where HSE06's is too narrow. Another functional's values are for the same charges, from its own valence band, and may lie outside its own gap. They're left out where no such state was obtained in it, or its lowest isn't counted. A state isn't counted if a carrier has over 30% of its weight spread on the far half of the atoms, so shallow, hydrogen-like levels are missing, and such a donor or acceptor shows as charged across the gap. Nor is one in which the host breaks down at an extreme charge, by joining its anions with more holes than the parts bring or by further atoms leaving their sites, though most that have a milder charge's shape do count, as do most pairs with v_O at +2. Such states weren't searched in full. A state's energy is its cell's less the perfect cell's, with its electrons exchanged at the valence band's top and no reservoir for its atoms. Its nearest atoms are in Å from its middle. An atom's moment is the spin in its share of the cell, which can be a neighbour's dangling bond's. A small v is a vacancy.", "notes_with_values_in_HSE06_unless_they_name_another_method": ["At charges of +5 and above the search is much less sure in this polar host. In HSE06, like defects in polar HfO₂ and Hf₀.₅Zr₀.₅O₂ differed there by up to 2 eV.", "Some of these results are doubtful; see the notes after them."], "band_gap_eV": {"HSE06": 6.08, "PBE0": 6.85, "r2SCAN": 4.94}, "binding_energies": {"at_fixed_charge": [{"reaction": "La_Hf(+1) + Mg_Hf(+1) → La_Hf–Mg_Hf(+2)", "doubt": "Undecided, since in HSE06 it would move by -0.4 eV with the rearranged states that aren't counted.", "binding_eV": {"HSE06": 0.83, "PBE0": 0.84, "r2SCAN": 0.83}}, {"reaction": "La_Hf(0) + Mg_Hf(+1) → La_Hf–Mg_Hf(+1)", "doubt": "Undecided, since in HSE06 it would move by -0.8 eV with the rearranged states that aren't counted.", "binding_eV": {"HSE06": 1.06, "PBE0": 1.07, "r2SCAN": 1.08, "r2SCAN_in_the_large_cell": 1.11}}, {"reaction": "La_Hf(-1) + Mg_Hf(+1) → La_Hf–Mg_Hf(0)", "binding_eV": {"HSE06": 1.22, "PBE0": 1.22, "r2SCAN": 1.23, "r2SCAN_in_the_large_cell": 1.27}}, {"reaction": "La_Hf(-1) + Mg_Hf(0) → La_Hf–Mg_Hf(-1)", "binding_eV": {"HSE06": 1.03, "PBE0": 1.04, "r2SCAN": 1.09, "r2SCAN_in_the_large_cell": 1.09}}, {"reaction": "La_Hf(-1) + Mg_Hf(-2) → La_Hf–Mg_Hf(-3)", "binding_eV": {"HSE06": -0.2, "PBE0": -0.19, "r2SCAN": -0.17, "r2SCAN_in_the_large_cell": -0.2}}], "by_fermi_level_in_HSE06": [{"fermi_level": "the host's own trapped hole's", "reaction": "La_Hf(+2) + Mg_Hf(+1) + e⁻ → La_Hf–Mg_Hf(+2)", "doubt": "Undecided, since in HSE06 it would move by -1.2 eV with the rearranged states that aren't counted.", "binding_eV": {"HSE06": 0.75}}, {"fermi_level": "mid-gap", "reaction": "La_Hf(-1) + Mg_Hf(-2) → La_Hf–Mg_Hf(-3)", "binding_eV": {"HSE06": -0.2}}, {"fermi_level": "the conduction band's bottom", "reaction": "La_Hf(-1) + Mg_Hf(-2) → La_Hf–Mg_Hf(-3)", "binding_eV": {"HSE06": -0.2}}], "between_neutral_defects_in_HSE06": {"binding_eV": {"HSE06": 1.23}, "with_their_carriers_in_the_crystal": []}}, "stable_charges_in_HSE06": [2, 1, 0, -1, -3], "charge_transition_levels": [{"transition": "(+2/+1)", "above_valence_band_eV": {"HSE06": 0.36, "PBE0": 0.74, "r2SCAN": -0.25}, "below_conduction_band_in_HSE06_eV": 5.73}, {"transition": "(+1/0)", "above_valence_band_eV": {"HSE06": 0.6, "PBE0": 0.98, "r2SCAN": 0.0, "r2SCAN_in_the_large_cell": 0.0}, "below_conduction_band_in_HSE06_eV": 5.49}, {"transition": "(0/-1)", "above_valence_band_eV": {"HSE06": 0.95, "PBE0": 1.33, "r2SCAN": 0.22, "r2SCAN_in_the_large_cell": 0.24}, "below_conduction_band_in_HSE06_eV": 5.13}, {"transition": "(-1/-3)", "above_valence_band_eV": {"HSE06": 1.75, "PBE0": 2.14, "r2SCAN": 0.91, "r2SCAN_in_the_large_cell": 0.93}, "below_conduction_band_in_HSE06_eV": 4.34}], "levels_of_metastable_charges_between": [{"transition": "(-1/-2)", "above_valence_band_eV": {"HSE06": 1.92, "r2SCAN": 0.92}, "below_conduction_band_in_HSE06_eV": 4.16}, {"transition": "(-2/-3)", "above_valence_band_eV": {"HSE06": 1.57, "r2SCAN": 0.9}, "below_conduction_band_in_HSE06_eV": 4.51}], "parts_alone": {"La_Hf": {"stable_charges_in_HSE06": [2, 1, 0, -1], "charge_transition_levels": [{"transition": "(+2/+1)", "above_valence_band_eV": {"HSE06": 0.38, "PBE0": 0.76, "r2SCAN": -0.21, "r2SCAN_in_the_large_cell": -0.18}, "below_conduction_band_in_HSE06_eV": 5.7}, {"transition": "(+1/0)", "above_valence_band_eV": {"HSE06": 0.59, "PBE0": 0.97, "r2SCAN": 0.0, "r2SCAN_in_the_large_cell": 0.01}, "below_conduction_band_in_HSE06_eV": 5.5}, {"transition": "(0/-1)", "above_valence_band_eV": {"HSE06": 0.75, "PBE0": 1.13, "r2SCAN": 0.15, "r2SCAN_in_the_large_cell": 0.16}, "below_conduction_band_in_HSE06_eV": 5.34}]}, "Mg_Hf": {"stable_charges_in_HSE06": [1, 0, -2], "charge_transition_levels": [{"transition": "(+1/0)", "above_valence_band_eV": {"HSE06": 0.76, "PBE0": 1.15, "r2SCAN": 0.08, "r2SCAN_in_the_large_cell": 0.05}, "below_conduction_band_in_HSE06_eV": 5.32}, {"transition": "(0/-2)", "above_valence_band_eV": {"HSE06": 1.14, "PBE0": 1.52, "r2SCAN": 0.28, "r2SCAN_in_the_large_cell": 0.28}, "below_conduction_band_in_HSE06_eV": 4.95}], "levels_of_metastable_charges_between": [{"transition": "(0/-1)", "above_valence_band_eV": {"HSE06": 1.17, "PBE0": 1.55, "r2SCAN": 0.16, "r2SCAN_in_the_large_cell": 0.16}, "below_conduction_band_in_HSE06_eV": 4.91}, {"transition": "(-1/-2)", "above_valence_band_eV": {"HSE06": 1.1, "PBE0": 1.49, "r2SCAN": 0.41, "r2SCAN_in_the_large_cell": 0.4}, "below_conduction_band_in_HSE06_eV": 4.98}]}}, "states": [{"method": "HSE06", "charge": 2, "stable_for_fermi_levels_eV": [0.0, 0.36], "net_spin_μB": 3, "structure": "One Mg lies 0.36 Å from a 7-fold site of Hf, with 7 O at 1.99 to 2.38 Å. One La lies on a 7-fold site of Hf, with 8 O at 2.25 to 3.14 Å. Those two atoms are 3.96 Å apart. Of the host's other atoms, these have drawn together: O–O from 2.72 to 1.45 Å. Its largest moments, in μB, are 0.81 on O, 0.76 on O, 0.53 on O and 0.39 on O.", "energy_eV": {"HSE06": 23274.399}, "of_which_Kumagai_Oba_correction_eV": -0.191, "nearest_atoms": ["Mg 1.34 1.45 -0.01", "La -1.34 -1.45 0.01", "O -0.06 2.11 1.24", "O 1.38 -0.28 -1.02", "O 2.60 2.48 1.25", "O 2.50 2.50 -1.36", "O -0.25 2.16 -1.38", "O -2.74 -2.67 1.29", "O -2.14 0.54 -0.78", "O 2.81 -0.09 -0.89", "O -0.52 -0.48 1.98", "O 1.96 0.00 1.78", "O -0.08 -2.96 -1.35", "O -0.03 -3.01 1.29", "O -2.93 -2.66 -1.36", "O -3.23 0.01 1.69", "O 1.95 0.02 -3.43", "O -2.84 2.43 -1.27"], "next_state_found": {"method": "HSE06", "higher_by_eV": {"HSE06": 0.01}, "net_spin_μB": 1, "structure": "One Mg lies 0.34 Å from a 7-fold site of Hf, with 7 O at 2.00 to 2.43 Å. One La lies on a 7-fold site of Hf, with 8 O at 2.26 to 2.98 Å. Those two atoms are 3.92 Å apart. Of the host's other atoms, these have drawn together: O–O from 2.72 to 1.47 Å. Its largest moments, in μB, are 0.80 on O, 0.77 on O, -0.53 on O, -0.39 on O and 0.22 on O. With opposed moments it may be a broken-symmetry stand-in, in which case the true spin state and the gaps to other spins may differ."}}, {"method": "HSE06", "charge": 1, "stable_for_fermi_levels_eV": [0.36, 0.6], "net_spin_μB": 2, "structure": "One Mg lies 0.35 Å from a 7-fold site of Hf, with 7 O at 2.00 to 2.43 Å. One La lies on a 7-fold site of Hf, with 9 O at 2.27 to 3.26 Å. Those two atoms are 3.92 Å apart. Of the host's other atoms, these have drawn together: O–O from 2.72 to 1.47 Å. Its largest moments, in μB, are 0.80 on O, 0.53 on O and 0.39 on O.", "energy_eV": {"HSE06": 23274.756}, "of_which_Kumagai_Oba_correction_eV": -0.154, "nearest_atoms": ["Mg 1.32 1.45 0.00", "La -1.32 -1.45 0.00", "O -0.08 2.11 1.25", "O 1.31 -0.36 -0.87", "O 2.47 2.49 -1.35", "O 2.58 2.48 1.26", "O -0.27 2.16 -1.37", "O 2.75 -0.10 -0.83", "O -2.75 -2.65 1.30", "O -2.16 0.54 -0.77", "O -0.54 -0.48 2.00", "O -0.08 -2.94 -1.35", "O -0.04 -3.01 1.30", "O -2.94 -2.65 -1.35", "O 1.96 0.01 1.85", "O -3.25 0.02 1.70", "O -2.86 2.44 -1.26"], "next_state_found": {"method": "HSE06", "higher_by_eV": {"HSE06": 0.2}, "net_spin_μB": 2, "structure": "One Mg lies 0.34 Å from a 7-fold site of Hf, with 7 O at 1.99 to 2.45 Å. One La lies on a 7-fold site of Hf, with 8 O at 2.18 to 2.98 Å. Those two atoms are 3.91 Å apart. Of the host's other atoms, these have drawn together: O–O from 2.72 to 1.46 Å. Its largest moments, in μB, are 0.79 on O and 0.79 on O."}}, {"method": "HSE06", "charge": 0, "stable_for_fermi_levels_eV": [0.6, 0.95], "net_spin_μB": 1, "structure": "One Mg lies 0.35 Å from a 7-fold site of Hf, with 7 O at 1.99 to 2.45 Å. One La lies on a 7-fold site of Hf, with 8 O at 2.19 to 2.99 Å. Those two atoms are 3.92 Å apart. Of the host's other atoms, these have drawn together: O–O from 2.72 to 1.46 Å. Its largest moments, in μB, are 0.79 on O.", "energy_eV": {"HSE06": 23275.354}, "of_which_Kumagai_Oba_correction_eV": 0, "nearest_atoms": ["Mg 1.31 1.46 -0.01", "La -1.31 -1.46 0.01", "O -0.08 2.13 1.25", "O 1.32 -0.34 -0.87", "O 2.47 2.50 -1.35", "O 2.58 2.48 1.26", "O -2.17 0.36 -0.84", "O -0.27 2.16 -1.35", "O 2.76 -0.08 -0.83", "O -2.75 -2.66 1.31", "O -0.52 -0.47 2.01", "O -0.07 -2.95 -1.36", "O -0.01 -3.04 1.32", "O -2.95 -2.66 -1.36", "O 1.97 0.01 1.85"], "next_state_found": {"method": "HSE06", "higher_by_eV": {"HSE06": 0.21}, "net_spin_μB": 1, "structure": "One O lies between the sites, with 1 O at 1.45 Å, 1 Mg at 2.02 Å, 1 Hf at 2.09 Å and 1 La at 2.79 Å. One La lies 0.32 Å from a 7-fold site of Hf, with 8 O at 2.31 to 2.80 Å. One Mg lies 0.39 Å from a 7-fold site of Hf, with 6 O at 1.96 to 2.53 Å. A 3-fold site of O is empty, 1.06 Å from the O, 1.73 Å from the La and 2.46 Å from the Mg. Its largest moments, in μB, are 0.69 on O and 0.26 on O."}}, {"method": "HSE06", "charge": -1, "stable_for_fermi_levels_eV": [0.95, 1.75], "net_spin_μB": 0, "structure": "One La lies 0.35 Å from a 7-fold site of Hf, with 8 O at 2.29 to 2.80 Å. One Mg lies 0.48 Å from a 7-fold site of Hf, with 5 O at 1.94 to 2.31 Å. Those two atoms are 3.57 Å apart. Of the host's other atoms, these have drawn together: O–O from 2.52 to 1.45 Å.", "energy_eV": {"HSE06": 23276.304}, "of_which_Kumagai_Oba_correction_eV": 0.283, "nearest_atoms": ["La 1.39 -1.12 -0.11", "Mg -1.39 1.12 0.11", "O -2.49 2.31 1.18", "O -1.86 -0.51 -0.86", "O 0.34 1.20 -0.95", "O -0.36 0.19 1.64", "O 0.10 -2.48 1.19", "O -2.63 2.33 -1.42", "O 3.42 -0.30 -0.92", "O 2.22 -0.30 1.92", "O -0.07 -2.48 -1.48", "O 2.83 -2.74 1.17", "O 2.72 -2.80 -1.44", "O 0.23 2.76 1.22", "O 0.18 2.58 -1.36", "O -3.06 -0.37 1.64"], "next_state_found": {"method": "HSE06", "higher_by_eV": {"HSE06": 0.21}, "net_spin_μB": 0, "structure": "One O lies between the sites, with 1 O at 1.45 Å, 1 Mg at 2.03 Å, 1 Hf at 2.09 Å and 1 La at 2.75 Å. One La lies 0.31 Å from a 7-fold site of Hf, with 8 O at 2.31 to 2.81 Å. One Mg lies 0.32 Å from a 7-fold site of Hf, with 7 O at 1.96 to 2.54 Å. A 3-fold site of O is empty, 1.02 Å from the O, 1.73 Å from the La and 2.43 Å from the Mg. Of the host's other atoms, these have drawn together: Hf–O from 3.25 to 2.70 Å."}}, {"method": "HSE06", "charge": -2, "stable_for_fermi_levels_eV": null, "net_spin_μB": 1, "structure": "One Mg lies on a 7-fold site of Hf, with 7 O at 2.00 to 2.57 Å. One La lies on a 7-fold site of Hf, with 8 O at 2.30 to 2.91 Å. Those two atoms are 3.56 Å apart. Its largest moments, in μB, are 0.54 on O and 0.41 on O.", "energy_eV": {"HSE06": 23278.228}, "of_which_Kumagai_Oba_correction_eV": 0.723}, {"method": "HSE06", "charge": -3, "stable_for_fermi_levels_eV": [1.75, 6.08], "net_spin_μB": 0, "structure": "One La lies on a 7-fold site of Hf, with 8 O at 2.20 to 2.98 Å. One Mg lies on a 7-fold site of Hf, with 6 O at 2.02 to 2.39 Å. Those two atoms are 3.53 Å apart.", "energy_eV": {"HSE06": 23279.801}, "of_which_Kumagai_Oba_correction_eV": 1.324, "nearest_atoms": ["La 1.27 -1.22 -0.06", "Mg -1.27 1.22 0.06", "O 0.38 0.59 -0.92", "O -2.10 -0.45 -0.79", "O -2.64 2.27 1.19", "O -0.57 0.21 1.78", "O 0.01 2.70 1.19", "O -0.10 -2.51 1.29", "O 3.31 -0.33 -0.86", "O 2.04 -0.33 2.02", "O -2.81 2.36 -1.39", "O -0.28 -2.52 -1.41", "O 2.57 -2.85 -1.40", "O 2.70 -2.80 1.27", "O 0.02 2.99 -1.49"], "next_state_found": {"method": "HSE06", "higher_by_eV": {"HSE06": 0.02}, "net_spin_μB": 0, "structure": "One La lies on a 7-fold site of Hf, with 8 O at 2.21 to 3.06 Å. One Mg lies on a 7-fold site of Hf, with 7 O at 2.07 to 2.57 Å. Those two atoms are 3.79 Å apart."}}], "search": {"charges_tried": [-8, -7, -6, -5, -4, -3, -2, -1, 0, 1, 2], "r2SCAN_relaxations_in_the_small_cell": 605, "r2SCAN_relaxations_in_the_main_cell": 86, "HSE06_relaxations": 66}, "host_crystal": {"lattice": "relaxed in r²SCAN", "primitive_cell_Å": ["0.0000 5.0304 0.0000", "0.0000 0.0000 5.0591", "5.2463 0.0000 0.0000"], "atoms_Å": ["Hf 0.1704 1.1720 0.0018", "Hf 5.0759 3.8585 2.5313", "Hf 2.4527 1.1720 2.5313", "Hf 2.7936 3.8585 0.0018", "O 0.6975 2.1630 1.8247", "O 4.5489 2.8675 4.3542", "O 1.9257 2.1630 4.3542", "O 3.3206 2.8675 1.8247", "O 1.2181 4.8348 3.7957", "O 4.0283 0.1956 1.2662", "O 1.4051 4.8348 1.2662", "O 3.8412 0.1956 3.7957"], "static_permittivity_in_r2SCAN_xx_yy_zz": [19.2, 23.7, 22.0], "supercells": {"small": {"atoms": 96, "nearest_image_Å": 10.5}, "main": {"atoms": 144, "nearest_image_Å": 12.4, "matrix": [[-2, 1, -1], [1, -2, -1], [-1, -2, 1]], "k_point": [0.188, 0.187, -0.25]}, "large": {"atoms": 312, "nearest_image_Å": 16}}}, "notes_on_the_results": {"notes_with_values_in_HSE06_unless_they_name_another_method": ["In HSE06 this host's cell holds several electrons about 0.5 eV under the conduction band even around isovalent Zr, so a level within 0.7 eV of that band may be partly the host's own.", "La_Hf–Mg_Hf(+2) has another spin within 0.1 eV, so its spin is undecided.", "La_Hf–Mg_Hf(+2) has more bonds between the host's anions than at -3, so its further holes may be held by the rearranged host as much as by the defect.", "La_Hf–Mg_Hf(+1) has more bonds between the host's anions than at -3, so its further holes may be held by the rearranged host as much as by the defect.", "As the cell gives it, La_Hf–Mg_Hf would also take the charge -5 within 0.7 eV of the conduction band. That isn't counted, as those electrons may be the host's own, and so may those of any level as near to that band.", "La_Hf–Mg_Hf(+2) has a state in which atoms of the host have joined or left their sites to take the further holes, which isn't counted. It would lie under the less positive charges for a Fermi level below 0.77 eV. The state that is given lies 0.59 eV above it.", "La_Hf(+2) has another spin within 0.1 eV, so its spin is undecided.", "As the cell gives it, La_Hf would also take the charge -3, -5 and -7 within 0.7 eV of the conduction band. That isn't counted, as those electrons may be the host's own, and so may those of any level as near to that band.", "La_Hf(-3) has a state in which atoms of the host have left their sites to take the further electrons, which isn't counted. It would lie under the more positive charges for a Fermi level above 5.87 eV.", "La_Hf(+1) has a state in which atoms of the host have joined or left their sites to take the further holes, which isn't counted. It would lie under the less positive charges for a Fermi level below 0.90 eV. The state that is given lies 0.47 eV above it.", "La_Hf(+2) has a state in which atoms of the host have joined or left their sites to take the further holes, which isn't counted. It would lie under the less positive charges for a Fermi level below 0.72 eV. The state that is given lies 0.47 eV above it.", "Mg_Hf(+1) has more bonds between the host's anions than at -2, so its further holes may be held by the rearranged host as much as by the defect.", "Mg_Hf(0) has more of the host's atoms off their sites than at -2, so its further carriers may be held by the rearranged host as much as by the defect.", "As the cell gives it, Mg_Hf would also take the charge -4 and -6 within 0.7 eV of the conduction band. That isn't counted, as those electrons may be the host's own, and so may those of any level as near to that band.", "Mg_Hf(+1) has a state in which atoms of the host have joined or left their sites to take the further holes, which isn't counted. It would lie under the less positive charges for a Fermi level below 0.99 eV. The state that is given lies 0.23 eV above it.", "Mg_Hf(+2) has a state in which atoms of the host have joined or left their sites to take the further holes, which isn't counted. It would lie under the less positive charges for a Fermi level below 1.16 eV.", "In HSE06 the host traps a hole by itself, 0.30 eV from the band's edge, so a further one that a defect holds no more than 0.05 eV deeper isn't counted."]}, "run_times": ["search of many r²SCAN relaxations, four at a time, in the small cell, 14 runs (96 atoms): 1,475 to 5,241 s each on 16 vCPUs (AMD EPYC, Intel Xeon).", "r²SCAN relaxation, in the main cell, 87 runs: 75 to 686 s each on 8 vCPUs (AMD EPYC, Intel Xeon).", "HSE06 band edges, in the primitive cell (12 atoms): 27 s on 32 vCPUs (AMD EPYC).", "r²SCAN band edges, in the primitive cell, 2 runs (12 atoms): 8 to 29 s each on 32 vCPUs (AMD EPYC).", "HSE06 relaxation, in the main cell, 67 runs: 7 to 38 s each on one H100.", "r²SCAN relaxation, in the large cell, 8 runs: 5 to 28 s each on one H100.", "PBE0 relaxation, in the main cell, 8 runs: 6 to 12 s each on one H100.", "PBE0 band edges, in the primitive cell (12 atoms): 25 s on 32 vCPUs (AMD EPYC)."]}